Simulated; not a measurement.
{"step": "Ge–H → bare Ge + H in a nearby bond", "site": "a dangling bond on Ge, backed by two Ge and one O", "place": "0.6 Å into the Ge from interface 1, Ge(001) under SiO₂", "stack": "SiO₂ on Ge(001)", "series": ["H that leaves one passivated site, to end in a nearby bond (at H98, a dangling bond on Ge, backed by two Ge and one O) in a stack of SiO₂ on Ge(001), by the charge", "the step X–H → bare X + H in a nearby bond (X is the site's own atom), at the dangling bonds in a stack of SiO₂ on Ge(001)"], "model": "The clean cell has 201 atoms and is 11.4 × 11.4 Å in the plane. It repeats 17 Å of Ge and 12 Å of amorphous SiO₂, with no vacuum. In the plane the Ge has r²SCAN's lattice constant (a = 5.677 Å). The film is one small, fully bonded network of about 2.2 g/cm³, which stands in for the glass. The channel's atoms with one, two and three bonds to O number 2, 5 and 0 at interface 1, and 2, 6 and 0 at interface 2. The cell is one of 48 networks that were annealed by switching bonds under a model of springs, with four H atoms on chosen sorts of site. The learned potential PET-MAD relaxed the lowest, and r²SCAN chose among eight for a low energy, a clean gap, a small field in the channel and a usual density. The cell was aged until 47 anneals and pushes with PET-MAD proposed nothing that r²SCAN put 0.01 eV lower. r²SCAN then relaxed its atoms and its period. A real interface has many local structures, and this is only one.", "method": "Plane-wave PAW DFT in our DFT code, with waves that fade out about a cutoff of 510 eV and end at 561, the one k-point (¼, ¼, ¼) and 0.01 eV of Gaussian smearing. A model of springs sketched routes for this step, with its possible partners and the sides from which they meet. A learned potential followed those, and proposed 4 routes. The meta-GGA r²SCAN took a single point at each one's top, and relaxed the ends of each, with all atoms free in a fixed lattice. It ran a climbing-image nudged elastic band of five inner images on 2 of them, and the one with about the lowest top is given, with a preference for the named bonds and for low ends. The screened hybrid HSE06 then relaxed that route's ends and band again. The values in the double range-separated hybrid HISS are single points on HSE06's structures. The values in the GGA RPBE are single points on r²SCAN's structures. The periodic images of each stage's fitted dipole are removed by this study's own model of layered dielectrics. Every functional's start, top and end were solved with a search for lower electronic states. This is one step at one site of one model, and another mechanism can be lower. The energies have no vibrations, tunnelling or temperature.", "known_errors": "Against 10 measured activation energies of H₂'s reaction with dangling bonds and of the H's loss, with zero-point terms, HSE06 was 0.35 eV off on average (16% of their size). That missed our marks, but beat predicting no change between like cases. The others' mean misses were: HISS 0.36 eV (17%), r²SCAN 0.39 eV (18%). At the Si and Ge of a channel, its barriers counted from H₂ in the gas were on average 0.33 eV too low (21%), and its energies to free an H atom 0.48 eV too high (18%). Some of the measured barriers count from H₂ dissolved in the oxide, which could move that first error by 0.1 eV (6%) either way. Those are all in Si, SiGe, SiC or SiO₂, and no other material's, passivant's or step's energy was checked. In 162 cases drawn at random, a wider search from another seed found a top over 0.1 eV lower in r²SCAN for 11, by up to 1.05 eV (65% of its barrier). In 124 cases, VASP's r²SCAN barrier on the same structures differed by 0.01 eV on average (0.9%).", "conventions": "The reaction energy is the end's less the start's. Each is this route's own local minimum, with the reactants or the products side by side, and their lowest form can lie well under it. Atoms keep their numbers in the clean stack, but for added ones and the site's own H, which follow those, and z runs across the layers. Each near atom is given in one periodic image, so a bond may cross the cell's edge. An IAO charge is an atom's charge in our DFT code's intrinsic atomic orbitals.", "bonds_in_HSE06": {"broken": ["Ge86–Ge89", "Ge94–H202"], "formed": ["Ge86–H202", "Ge89–H202"]}, "barrier_eV": {"HSE06": 1.94, "HISS": 2.21, "r²SCAN": 1.84, "RPBE": 1.58}, "reverse_barrier_eV": {"HSE06": 0.63, "HISS": 0.68, "r²SCAN": 0.6, "RPBE": 0.61}, "reaction_energy_eV": {"HSE06": 1.31, "HISS": 1.53, "r²SCAN": 1.24, "RPBE": 0.97}, "agreement_of_the_functionals": {"spread_of_the_barrier": "0.63 eV, or 32% of HSE06's barrier", "all_give_the_reaction_energy_one_sign": true}, "paths": {"HSE06": {"distance_along_it_angstrom": [0.0, 1.15, 2.55, 3.49, 4.7, 5.64, 6.55], "uncorrected_energy_eV": [0.0, 0.99, 1.04, 0.97, 1.94, 1.41, 1.31], "lengths_angstrom": {"Ge86–Ge89": [2.47, 2.5, 2.47, 2.47, 2.75, 3.26, 3.23], "Ge86–H202": [3.19, 2.41, 1.61, 1.58, 1.58, 1.73, 1.79], "Ge89–H202": [4.72, 3.69, 3.16, 3.1, 2.03, 1.64, 1.64], "Ge94–H202": [1.53, 1.52, 1.83, 1.88, 2.46, 3.15, 3.32]}}, "r²SCAN": {"distance_along_it_angstrom": [0.0, 1.11, 2.34, 3.47, 4.7, 5.74, 6.6], "uncorrected_energy_eV": [0.0, 0.82, 0.98, 0.89, 1.84, 1.3, 1.24], "lengths_angstrom": {"Ge86–Ge89": [2.47, 2.5, 2.48, 2.47, 2.75, 3.29, 3.24], "Ge86–H202": [3.2, 2.46, 1.66, 1.59, 1.58, 1.72, 1.77], "Ge89–H202": [4.72, 3.69, 3.22, 3.11, 2.05, 1.64, 1.65], "Ge94–H202": [1.53, 1.52, 1.77, 1.88, 2.48, 3.2, 3.33]}}}, "hydrogen's_vibrations_in_r²SCAN": {"moving_atoms_with_all_others_held": ["H202"], "harmonic_modes_per_cm": {"start": [559, 710, 2125], "top": ["445i", 475, 1845], "end": [599, 828, 1591]}, "zero_point_energy_to_add_eV": {"barrier": {"H": -0.067, "D": -0.047}, "reverse_barrier": {"H": -0.043, "D": -0.031}, "reaction_energy": {"H": -0.023, "D": -0.016}}}, "rates": {"about": "Estimates as (kT/h) exp(−barrier/kT), with any zero-point term above, and with no entropy or tunnelling. They are for atoms that already lie as at that end, so the supply of a reactant isn't in them. A barrier under 0.15 eV has none, nor has a path with no top between its ends, or an end that is held or that lies over a dip. The isotope ratio is from the harmonic partition functions of the modes above. An error of 0.1 eV is a factor of 18 at 125 °C, and of 6 at 400 °C.", "forward at 125 °C": {"log10_per_second": {"HSE06": -10.8, "HISS": -14.2, "r²SCAN": -9.5, "RPBE": -6.2}, "spread_in_decades": 8.0, "rate_over_that_with_D_for_every_moving_H": 1.9}, "forward at 400 °C": {"log10_per_second": {"HSE06": -0.9, "HISS": -2.9, "r²SCAN": -0.1, "RPBE": 1.8}, "spread_in_decades": 4.7, "rate_over_that_with_D_for_every_moving_H": 1.6}, "reverse at 125 °C": {"log10_per_second": {"HSE06": 5.5, "HISS": 4.9, "r²SCAN": 5.9, "RPBE": 5.7}, "spread_in_decades": 1.0, "rate_over_that_with_D_for_every_moving_H": 1.5}, "reverse at 400 °C": {"log10_per_second": {"HSE06": 8.8, "HISS": 8.4, "r²SCAN": 9.0, "RPBE": 8.9}, "spread_in_decades": 0.6, "rate_over_that_with_D_for_every_moving_H": 1.4}}, "electrons_in_HSE06": {"gap of Ge, eV": 0.67, "start": {"iao_charges": {"H202": -0.07, "Ge94": 0.61, "Ge86": -0.1, "Ge89": 0.94}}, "top": {"iao_charges": {"H202": 0.05, "Ge94": 0.45, "Ge86": -0.06, "Ge89": 0.96}}, "end": {"iao_charges": {"H202": -0.13, "Ge94": 0.44, "Ge86": 0.12, "Ge89": 1.08}, "localised orbitals over the valence edge of Ge": [{"eV": 1.06, "spin": "both", "filling": 0.0, "largest_shares": {"Ge86": 0.12, "H202": 0.06, "Ge89": 0.06, "Ge83": 0.04}}]}}, "ends_in_HSE06": {"start": [{"atom": "H202", "bonds_angstrom": {"Ge94": 1.53}}, {"atom": "Ge94", "bonds_angstrom": {"H202": 1.53, "O173": 1.776, "Ge86": 2.436, "Ge85": 2.446}, "bond_angles_degrees": [102.3, 104.9, 105.4, 107.7, 117.0, 117.8]}, {"atom": "Ge86", "bonds_angstrom": {"Ge94": 2.436, "Ge89": 2.472, "Ge78": 2.477, "Ge73": 2.488}, "bond_angles_degrees": [97.5, 101.8, 108.4, 115.7, 116.2, 117.7]}, {"atom": "Ge89", "bonds_angstrom": {"O171": 1.756, "O137": 1.777, "Ge83": 2.47, "Ge86": 2.472}, "bond_angles_degrees": [96.5, 99.1, 109.5, 110.3, 115.7, 122.8]}], "end": [{"atom": "H202", "bonds_angstrom": {"Ge89": 1.642, "Ge86": 1.793}, "bond_angles_degrees": [140.1]}, {"atom": "Ge94", "bonds_angstrom": {"O173": 1.794, "Ge86": 2.55, "Ge85": 2.612}, "bond_angles_degrees": [78.7, 106.6, 108.8]}, {"atom": "Ge86", "bonds_angstrom": {"H202": 1.793, "Ge73": 2.483, "Ge78": 2.5, "Ge94": 2.55}, "bond_angles_degrees": [90.3, 98.0, 99.6, 105.8, 107.6, 143.3]}, {"atom": "Ge89", "bonds_angstrom": {"H202": 1.642, "O171": 1.733, "O137": 1.755, "Ge83": 2.455}, "bond_angles_degrees": [101.7, 102.3, 102.8, 104.9, 112.8, 128.8]}]}, "near_atoms_in_HSE06_angstrom": {"start": {"H202": [0.03, 2.99, -0.01], "Ge86": [0.0, 0.12, -1.42], "Ge89": [1.16, -1.6, -0.07], "Ge94": [-1.05, 1.92, -0.16], "O137": [1.45, -1.17, 1.63], "O173": [-1.48, 1.58, 1.53], "O171": [0.09, -2.95, 0.24], "O147": [-3.22, -0.15, 0.79], "O160": [-0.88, -1.92, 2.77], "Ge78": [-1.44, -1.27, -2.88], "Si120": [0.72, -1.76, 2.96], "Si115": [-2.8, 0.8, 2.04], "Ge73": [1.45, 1.54, -2.87], "Ge85": [-2.77, 2.92, -1.59], "Ge96": [-1.16, -4.05, -0.32], "Ge83": [2.84, -2.75, -1.47], "O176": [3.95, 1.2, 1.26], "Ge81": [2.85, 3.06, -1.51], "O180": [1.24, -3.24, 3.33], "O157": [2.77, 3.35, 2.18], "O172": [1.03, 4.89, 1.19], "O167": [0.55, 3.77, 3.54], "Ge91": [1.88, 5.03, -0.37], "Si129": [1.66, 4.44, 2.6], "Ge80": [-1.4, 4.36, -3.02], "O175": [-3.4, 4.54, 1.2], "Ge88": [0.07, -5.52, -1.77], "Ge92": [3.74, -4.65, -0.23]}, "top, those over 0.1 Å from the start": {"H202": [0.0, 0.0, 0.0], "Ge86": [-0.14, 0.26, -1.55], "Ge94": [-0.73, 2.35, 0.12], "Ge85": [-2.69, 2.83, -1.49]}, "end, those over 0.1 Å from the start": {"H202": [1.01, -0.36, -0.6], "Ge86": [-0.3, 0.49, -1.48], "Ge89": [1.34, -1.83, 0.05], "Ge94": [-0.73, 2.35, 0.21], "O137": [1.58, -1.44, 1.74], "O173": [-1.44, 1.58, 1.66], "O171": [-0.22, -2.58, 0.04], "Si120": [0.72, -1.83, 3.07], "Ge73": [1.38, 1.61, -2.93], "Ge85": [-2.63, 2.8, -1.53], "Ge83": [2.91, -2.87, -1.53], "O180": [1.08, -3.33, 3.52], "O175": [-3.29, 4.57, 1.13], "Ge92": [3.8, -4.75, -0.24]}}, "other_routes_in_r²SCAN": ["Its top lies 0.07 eV over the given one's."], "run_times": ["r²SCAN relaxation in our DFT code (201 atoms): 65 s on 16 vCPUs (AMD EPYC).", "r²SCAN single point with a search for lower states in our DFT code, 4 runs (201 atoms): 143 to 621 s each on 16 vCPUs (AMD EPYC, Intel Xeon).", "sketches of the reaction's routes from a model of springs: 4 s on 2 vCPUs (AMD EPYC).", "searches for saddles and their ends with a learned potential, and not DFT (201 atoms): 32 s on one shared H100.", "r²SCAN single point in our DFT code, 4 runs (201 atoms): 63 to 109 s each on 16 vCPUs (AMD EPYC, Intel Xeon).", "r²SCAN relaxation of a reaction's end in our DFT code, 8 runs (201 atoms): 94 to 552 s each on 16 vCPUs (AMD EPYC, Intel Xeon).", "r²SCAN elastic band in our DFT code (201 atoms): 42 s on one H100.", "r²SCAN elastic band in our DFT code (201 atoms): 1,561 s on 16 vCPUs (Intel Xeon).", "HSE06 relaxation in our DFT code (201 atoms): 404 s on 16 vCPUs (AMD EPYC).", "HSE06 single point with a search for lower states in our DFT code (201 atoms): 45 s on one H200.", "HSE06 relaxation of a reaction's end in our DFT code, 2 runs (201 atoms): 17 to 27 s each on one H100.", "HSE06 elastic band in our DFT code (201 atoms): 108 s on one H100.", "HSE06 single point with a search for lower states in our DFT code, 3 runs (201 atoms): 46 to 50 s each on one H100.", "HISS single point with a search for lower states in our DFT code, 3 runs (201 atoms): 57 to 66 s each on one H100.", "HISS single point with a search for lower states in our DFT code (201 atoms): 64 s on one H200.", "RPBE single point with a search for lower states in our DFT code, 4 runs (201 atoms): 127 to 206 s each on 16 vCPUs (AMD EPYC, Intel Xeon).", "r²SCAN displacements of hydrogen in our DFT code, 3 runs (201 atoms): 311 to 1,419 s each on 16 vCPUs (Intel Xeon)."]}